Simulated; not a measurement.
{"formula": "BiMgO3", "space_group": "R3", "property": "lattice thermal conductivity", "of": {"temperature_K": 300}, "method": {"name": "the phonons' Boltzmann equation with three-phonon, four-phonon and isotope scattering, and wave-like tunnelling between branches, on forces from r²SCAN", "program": "The DFT code, phono3py 4.13 and FourPhonon 1.3, with our own scripts for the force constants", "known_error": "In our test of r²SCAN near 300 K on 44 crystals that are bonded in three dimensions, it lay typically 13% above single crystals' measured values and 50% above polycrystals', and one in ten was off by a factor of 2."}, "notes": ["The crystal is taken as perfectly ordered, and any mixing of its elements on one kind of site, as in a solid solution, would usually lower the conductivity, and greatly if their masses differ widely.", "The conductivity is a mean over directions, for the perfect lattice as it is at 0 K, whether or not that survives to this temperature.", "The force constants were fitted to the forces in 142 randomly displaced supercells, with Born charges found by perturbation theory with r²SCAN.", "The strongest bonds set the cubic forces' share, which says little of a loosely held atom.", "The carriers' medians are weighted by the heat that each mode carries, and that of the free path needn't be the product of the other two. These medians follow whichever modes still carry the heat, so more scattering can raise them.", "Branches are counted from the lowest at each wavevector.", "The phonons' mesh has 1,089 wavevectors, and a listed mode's share of the heat is that of all its equivalent wavevectors together. The modes nearest Γ also stand for the longer waves that the mesh misses, so their shares, and those of the lowest frequencies, depend on the mesh.", "Tunnelling between branches is in the conductivity, and is left out of the shares of the heat and of the medians.", "An element's sites are numbered in the order in which the structure lists them.", "Wavevectors q are in the reciprocal axes of the conventional cell.", "The vibrations are calculated without spin–orbit coupling, which can shift them with such heavy atoms.", "The remaining notes are on the crystal's structure and ground state.", "The gap in r²SCAN is typically 20 to 30% too narrow, by our tests."], "structure": {"cell": {"a": 5.542, "c": 14.216}, "sites": [["Bi", "3a", 0, 0, 0], ["Bi", "3a", 0, 0, 0.2738], ["Mg", "3a", 0, 0, 0.4829], ["Mg", "3a", 0, 0, 0.7745], ["O", "9b", 0.017, 0.313, 0.8731], ["O", "9b", 0.0289, 0.6151, 0.0435]], "relaxed_in": "r²SCAN", "starting_structure": "a calculated one from the Alexandria database"}, "values": {"conductivity_W_per_m_K": 3.5, "conductivity_by_axis_W_per_m_K": {"a": 3.5, "b": 3.5, "c": 3.6}, "isotopically_pure_conductivity_W_per_m_K": 3.5, "conductivity_in_100_nm_grains_W_per_m_K": 2.3, "conductivity_by_axis_within_one_100_nm_grain_W_per_m_K": {"a": 2.3, "b": 2.3, "c": 2.1}, "frequency_below_which_heat_is_carried_in_100_nm_grains_cm-1": {"50%": 54, "90%": 225}, "percent_of_heat_by_the_lowest_three_branches_in_100_nm_grains": 75, "lattice_thermal_diffusivity_mm2_per_s": 1.3, "isochoric_heat_capacity_MJ_per_m3_K": 2.66, "heat_carriers": {"median_free_path_nm": 56, "median_speed_km_per_s": 2.6, "median_lifetime_ps": 17, "percent_of_heat_capacity_that_carries_half_the_heat": 0.29}, "frequency_below_which_heat_is_carried_cm-1": {"50%": 40, "90%": 147}, "percent_of_heat_by_frequency_cm-1": {"0 to 25": 13, "25 to 50": 50, "50 to 75": 18, "75 to 100": 3, "100 to 125": 2, "125 to 150": 3, "150 to 175": 1, "175 to 200": 2, "200 to 225": 1, "225 to 250": 1, "over 250": 5}, "percent_of_heat_by_branch": {"1": 18, "2": 37, "3": 29, "4": 2, "5": 2, "6": 1, "7 to 30": 10}, "modes_that_carry_the_most_heat": [{"branch": 3, "at": "q = (1/11, 0, 0)", "equivalent_wavevectors": 6, "frequency_cm-1": 34, "speed_km_per_s": 5.1, "lifetime_ps": 34, "percent_of_heat": 8.1}, {"branch": 2, "at": "q = (1/11, 0, 0)", "equivalent_wavevectors": 6, "frequency_cm-1": 19, "speed_km_per_s": 3.0, "lifetime_ps": 91, "percent_of_heat": 7.4}, {"branch": 2, "at": "q = (1/11, 0, 1/3)", "equivalent_wavevectors": 6, "frequency_cm-1": 30, "speed_km_per_s": 2.8, "lifetime_ps": 81, "percent_of_heat": 6.2}, {"branch": 3, "at": "q = (0, 0, 1/3)", "equivalent_wavevectors": 2, "frequency_cm-1": 39, "speed_km_per_s": 4.7, "lifetime_ps": 59, "percent_of_heat": 5.8}, {"branch": 2, "at": "q = (0, 1/11, 1/3)", "equivalent_wavevectors": 6, "frequency_cm-1": 30, "speed_km_per_s": 2.9, "lifetime_ps": 50, "percent_of_heat": 4.0}, {"branch": 1, "at": "q = (1/11, 0, 0)", "equivalent_wavevectors": 6, "frequency_cm-1": 16, "speed_km_per_s": 2.5, "lifetime_ps": 53, "percent_of_heat": 3.1}, {"branch": 3, "at": "q = (1/11, 0, 1/3)", "equivalent_wavevectors": 6, "frequency_cm-1": 50, "speed_km_per_s": 4.5, "lifetime_ps": 15, "percent_of_heat": 3.0}, {"branch": 3, "at": "q = (0, 1/11, 1/3)", "equivalent_wavevectors": 6, "frequency_cm-1": 48, "speed_km_per_s": 4.3, "lifetime_ps": 14, "percent_of_heat": 2.5}], "heat_capacity_weighted_anharmonic_linewidth_percent_of_frequency": 3.1, "cubic_forces_at_classical_thermal_displacements_percent_of_harmonic": 16, "four_phonon_percent_of_heat_carrying_phonons_scattering": 6, "tunnelling_percent_of_conductivity": 12}, "ground_state": {"method": "r²SCAN", "program": "dft", "energy_above_hull_meV_per_atom": 76, "magnetic_order": "none"}, "notes_on_the_results": {"notes": ["The conductivity would be 5% higher without four-phonon scattering, and unchanged in the relaxation-time approximation.", "Our own correction for the longest sound waves, which phono3py's mesh samples poorly, gives 16% of the conductivity.", "The grains' walls are taken to scatter every phonon. The conductivity in grains includes 0.42 W/(m K) of tunnelling, which was calculated again with the walls' scattering added to the modes' widths. The values by axis within one grain include tunnelling.", "Tunnelling isn't calculated again for the mean values without four-phonon scattering and with one isotope of each element, but is held at 0.42 W/(m K).", "By the fitted force constants, the lowest optical mode at Γ is 102 cm⁻¹, moving the atoms mostly along c, with 94% of its kinetic energy on Bi (59% on Bi1 and 35% on Bi2); and the lowest mode of the waves that double the cell, at q = (1/2, 0, 1/2), is 61 cm⁻¹, moving the atoms mostly perpendicular to c, with 89% of its kinetic energy on Bi (53% on Bi1 and 36% on Bi2). A mode can be low because its atoms are heavy, so these shares needn't show which atom is held most loosely.", "A separate calculation of its harmonic spectrum, by frozen waves, found no imaginary mode at its own wavevectors."]}, "run_times": {"this_property": ["Drawing of randomly displaced supercells: 2 s on 4 vCPUs (AMD EPYC).", "r²SCAN single point, 88 runs: from 8 s (30 atoms, 12 k-points) to 31 s (50 atoms, 2×2×2 k-mesh) on 4 vCPUs (AMD EPYC), summing to 25 min.", "r²SCAN single point, 58 runs: from 6 s (50 atoms, 9 k-points) to 18 s (50 atoms, 3×3×3 k-mesh) on 16 vCPUs, summing to 9.1 min.", "r²SCAN DFPT permittivity and Born charges with their ground state (10 atoms, 5×5×5 k-mesh, further k-points of its own for the field's response): 10 s on 16 vCPUs (AMD EPYC).", "phono3py and FourPhonon, phonon Boltzmann transport with three-phonon scattering and randomly sampled four-phonon processes, after a fit of force constants to given forces (10 atoms, 1,089 three-phonon q-points): 6.0 min on 16 vCPUs (AMD EPYC).", "Together these used 5.7 vCPU-hours."]}}